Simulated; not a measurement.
{"formula": "Na2V3O7", "space_group": "P-3", "property": "magnetic ground state among collinear orders", "method": {"name": "r²SCAN+U (U = 1 eV on V)", "program": "dft", "known_error": "On oxides and halides with a U in our tests, it told rightly whether a magnet has a net moment or is an antiferromagnet in 158 of 184, missed measured ordered moments by 0.3 μB on average, and gave an order to 10 of 11 that really have none. Its competing phases and elements may have used any of our builds. Put on one zero, their energies agreed within 0.13 meV per atom in nine of ten, but about one magnetic run in fifty ended in another state."}, "notes": ["The moments are spins alone, and a site's is that within a sphere whose radius is about 0.4 of its atom's shortest bond.", "A label such as V1 counts that element's sites, in the structure's order.", "A U can give moments to a compound with one d electron that really has none, as it does the metal SrVO₃, and VO₂, whose ions really pair."], "caution": "Some of these results are doubtful; see the notes after them.", "structure": {"cell": {"a": 10.878, "c": 9.516}, "sites": [["Na", "1a", 0, 0, 0], ["Na", "1b", 0, 0, 0.5], ["Na", "2d", "1/3", "2/3", 0.0702], ["Na", "2d", "1/3", "2/3", 0.427], ["Na", "6g", 0.0301, 0.507, 0.748], ["V", "6g", 0.1075, 0.7893, 0.9016], ["V", "6g", 0.1331, 0.3173, 0.5997], ["V", "6g", 0.1466, 0.83, 0.2506], ["O", "6g", 0.0249, 0.7257, 0.7109], ["O", "6g", 0.0545, 0.2966, 0.7895], ["O", "6g", 0.0617, 0.8251, 0.4318], ["O", "6g", 0.0825, 0.2482, 0.0674], ["O", "6g", 0.1463, 0.6658, 0.9388], ["O", "6g", 0.1688, 0.4783, 0.5631], ["O", "6g", 0.2091, 0.7213, 0.2528]], "relaxed_in": "r²SCAN+U (U = 1 eV on V)", "starting_structure": "a calculated one from the Materials Project"}, "values": {"magnetic_order": "ferromagnetic", "kind_of_order_is_decided_in_this_method": false, "net_moment_μB_per_formula_unit": 3.0, "magnetisation_T": 0.22, "site_moments_μB": {"V1": 0.73, "V2": 0.72, "V3": 0.72, "O5": -0.08, "O6": -0.08, "O7": -0.08}, "list_of_orders": [{"order": "parallel spins", "energy_meV_per_magnetic_atom": 0}, {"order": "spins opposed in none of the V1–V2 pairs at 2.99 Å, none of the V2–V2 pairs at 3.55 Å, none of the V1–V1 pairs at 3.58 Å, none of the V2–V3 pairs at 3.63 Å and 2/3 of the V3–V3 pairs at 5.72 Å", "energy_meV_per_magnetic_atom": 0.0}, {"order": "spins opposed in 1/6 of the V1–V2 pairs at 2.99 Å, 1/3 of the V2–V2 pairs at 3.55 Å, none of the V1–V1 pairs at 3.58 Å, 1/3 of the V2–V3 pairs at 3.63 Å and 1/3 of the V3–V3 pairs at 5.72 Å", "energy_meV_per_magnetic_atom": 1.7}, {"order": "spins opposed in all of the V1–V2 pairs at 2.99 Å, 1/3 of the V2–V2 pairs at 3.55 Å, 1/3 of the V1–V1 pairs at 3.58 Å, 2/3 of the V2–V3 pairs at 3.63 Å and 2/3 of the V3–V3 pairs at 5.72 Å", "energy_meV_per_magnetic_atom": 3.4}]}, "ground_state": {"method": "r²SCAN+U", "program": "dft", "energy_above_hull_meV_per_atom": 13}, "notes_on_the_results": {"notes": ["By their coarse meshes of k-points, the list's energies can be several meV off.", "The magnetic order is undecided, since the lowest states are too close to rank with confidence. One of them has opposed spins and no net moment, and the values are for another. The pairs that O bridges at over 140° are V–O–V at 3.68 Å (144°).", "This is the lowest state found from 82 collinear starts. The list's distances and energies, per V, are from rougher runs with fewer k-points, on the structure relaxed from parallel spins. With the full k-points, and relaxed only where that promised a gain, the best other state lies within 0.1 meV per V of it. The list leaves out further states, from +2.1 up.", "The electrons with a U may settle in several states, and this is the lowest that a search found in this cell."]}}